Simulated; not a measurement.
{"formula": "Ba2NiRuO6", "space_group": "Fm-3m", "property": "electric field gradients and quadrupole couplings", "method": {"name": "r²SCAN+U (U = 2.4 eV on Ni)", "program": "dft", "known_error": "In our tests on 74 crystals, none a known magnet or with a U, 83 quadrupole couplings lay typically 10% from the measured ones, but small ones can be far off, and in four salts with nearly degenerate d orbitals Fe's Mössbauer splittings were mostly 1.6 to 3 times too large."}, "notes": ["The gradients are for atoms at rest. Vzz is the tensor's principal value of largest size. A coupling is the size of eQVzz/h, for the isotope's tabulated quadrupole moment Q (Stone, IAEA, INDC(NDS)-0833, 2021).", "The gradients are those of the magnetic state, whose order, uneven filling of the orbitals or slight distortion can give a site a gradient or an asymmetry that the structure's symmetry forbids. Where it makes a site's atoms differ, the largest is given. An NQR line leaves out the hyperfine field of that order, which would split it.", "The remaining notes are on the crystal's structure and ground state.", "r²SCAN+U can choose the wrong magnetic order, or give one to a crystal that really has none."], "caution": "The crystal's structure or ground state is in some doubt; see the notes after the results.", "values": {"sites": {"Ba": {"Vzz_1e21_V_per_m2": 0.0}, "Ni": {"Vzz_1e21_V_per_m2": 0.0}, "Ru": {"Vzz_1e21_V_per_m2": 0.0}, "O": {"Vzz_1e21_V_per_m2": 7.68, "asymmetry": 0.0, "Vzz_axis": "along ⟨100⟩ (along its bonds to Ni and Ru)", "isotope": "17O", "quadrupole_coupling_size_MHz": 4.75, "highest_NQR_line_MHz": 1.43}}}, "structure": {"cell": {"a": 8.025}, "sites": [["Ba", "8c", 0.25, 0.25, 0.25], ["Ni", "4a", 0, 0, 0], ["Ru", "4b", 0.5, 0.5, 0.5], ["O", "24e", 0.2597, 0, 0]], "relaxed_in": "r²SCAN+U (U = 2.4 eV on Ni)", "starting_structure": "a calculated one from the Alexandria database"}, "ground_state": {"method": "r²SCAN+U", "program": "dft", "energy_above_hull_meV_per_atom": 21, "magnetic_order": "ferromagnetic"}, "notes_on_the_results": {"notes": ["Among the atoms of O, Vzz lies along 3 different directions.", "By Löwdin's projections, O's p orbital along the axis of Vzz holds 1.55 electrons, and the two across it 1.69 each on average. These counts move charge from anions to cations, so they compare only between sites with like neighbours, and to about 0.03 electron. In our tests an imbalance of under 0.2 electron followed the gradient poorly.", "The remaining notes are on the crystal's structure and ground state.", "Learned potentials relaxed some other structures of this formula and put them higher, and DFT didn't calculate them, so one may still be lower.", "The Ru ions lie on a symmetry axis and, by a rough count from the net moment, may have their d level partly filled. Uniform strains that split it led to no clearly lower state, but no run started from a Jahn–Teller distortion that alternates from ion to ion. So r²SCAN+U could have missed a gap that needs such a distortion, or an order of the orbitals or charges.", "The electrons with a U may settle in several states, and this is the lowest that a search found in this cell.", "The crystal comes out as a metal with its U, which suits insulators: a U favours moments, and an order of charges or orbitals that would open a gap can be missed.", "The ground state leaves out spin–orbit coupling, which is strong on Ru, and can change or remove the moments, and with them the order and any gap."]}, "run_times": {"this_property": ["r²SCAN+U single point with electric field gradients (10 atoms, 15×15×15 k-mesh, spin-polarised): 49 s on 16 vCPUs (Intel Xeon).", "r²SCAN+U single point with electric field gradients (10 atoms, 11×11×11 k-mesh, spin-polarised): 30 s on 4 vCPUs (Intel Xeon).", "r²SCAN+U single point (10 atoms, 864 k-points, spin-polarised): 59 s on 4 vCPUs (Intel Xeon).", "Together these used 19 vCPU-minutes."]}}